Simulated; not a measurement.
{"material": "TaV₂ on Ga₂AsSb(110)", "family": "metallic compounds on III–V and II–VI semiconductors", "design": {"semiconductor": "Ga2AsSb", "face": "(110)", "contact": "TaV2"}, "name": "TaV₂ on Ga₂AsSb(110)", "semiconductor": "Ga2AsSb", "semiconductor_face": "(110)", "contact": "TaV2", "contact_structure": "relaxed from COD 1527465", "contact_space_group": "Fd-3m", "spin": "none, so any magnetic order is left out", "terminating_element": null, "segregated_element": null, "method": "Periodic cells of alternating semiconductor and contact, each with two interfaces and its own orientation of the contact, which takes the strain. The learned potential PET-MAD chose each cell's endings and arrangement. Our DFT code then relaxed all but the semiconductor's middle in r²SCAN (PAW, 480 eV). A barrier joins r²SCAN's Fermi level to the bulk's HSE06 band edges through the electrostatic potential in that middle, with spin–orbit coupling in the valence edge. It and the interface energy are means of the cell's two interfaces. The interface energy is against the bulk semiconductor and the strained contact, whose strain energy is the learned potential's, at the chemical potentials given, and against the pure element for any added atoms. A relaxation has settled once its forces are under 0.12 eV/Å and the next step promises under 0.03 eV, or once they are under 0.35 eV/Å and two steps have gained under 0.03 eV.", "check_against_measurements": {"summary": "This method failed its comparison with measurements on such contacts. Against 47 published barriers of cleanly laid contacts on III–V crystals, nearly all pure metals and two on an antimony-covered face, it was 0.30 eV off (root mean square), and 0.19 eV too low on average. The difference between two contacts on one crystal was 0.22 eV off, which is worse than the 0.17 eV of predicting none, though the difference between two semiconductors under one metal did beat that. These compounds, the ordered alloys and interface energies are unchecked. So these values are this method's, and aren't known to be a real contact's.", "properties": {}}, "notes": ["with one cell, the barrier is that of the arrangement found, and another search could give a different one", "arsenic's chemical potential is against its layers as r²SCAN relaxed them, which lie much further apart than in grey arsenic", "every interface is clean and at 0 K; the search lets the outer 3 to 4 Å of each crystal mix, which for a reactive metal can take up most or all of the contact, as that may be only 11 Å thick", "the search is short and can miss the lowest arrangement, and the barriers have no image lowering or band bending", "the k-mesh is shifted to leave out the zone's centre, so states at a band's very edge aren't sampled; a negative barrier means that the Fermi level lies in the band, and its size is rough", "VASP supplied the band edges' small steps from the k-mesh to the true extrema, and the spin–orbit shift", "Ga₂AsSb is an ordered crystal, which stands for the alloy with equal parts", "a parent compound's calculated gap is 0.2 to 0.4 eV too narrow, so this crystal's is probably narrower than the real alloy's"], "caution": "Some of these results are doubtful; see the notes after them.", "electron_barrier_eV": -0.02, "hole_barrier_eV": 0.43, "hse06_band_gap_eV": 0.41, "interface_energy_J_per_m2": 0.16, "values_are": "means over the cells", "cells_without_a_result": 0, "barrier_standard_error_eV": 0.14, "barrier_standard_error_is": "from the 0.14 eV by which such a contact's cells usually scatter", "chemical_potentials_against_the_elements_eV": {"Ga": -0.2, "As": -0.41, "Sb": -0.41, "Ta": -0.18, "V": -0.09}, "cells": [{"contact_face": "(110)", "contact_strains_percent": [1.9, 1.9], "area_angstrom2": 74.0, "formula": "As22Ga38Sb17Ta21V38", "electron_barrier_eV": -0.02, "hole_barrier_eV": 0.43, "interface_energy_J_per_m2": 0.16, "k_mesh": [4, 4, 1], "largest_force_eV_per_angstrom": 0.047, "relaxation_settled": true, "thickest_mixed_layer_angstrom": 1.1, "contact_atoms": 59, "contact_atoms_over_3.6_angstrom_from_the_semiconductors": 34, "structure_from_the_learned_potential": {"lattice_angstrom": [[4.176, 5.905, 0.0], [-8.351, 5.905, 0.0], [-1.859, -1.04, 37.798]], "species": ["V", "V", "V", "V", "Ta", "Ta", "V", "Ta", "V", "V", "Ta", "V", "As", "As", "V", "V", "As", "As", "Ga", "Ga", "Ta", "Ga", "Sb", "Ga", "Ga", "Sb", "Sb", "Ga", "Ga", "As", "As", "As", "Ga", "Ga", "Ga", "Ga", "Ga", "Sb", "Sb", "Sb", "As", "Ga", "As", "Ga", "As", "Ga", "Ga", "Sb", "Ga", "Sb", "Ga", "Sb", "As", "Ga", "As", "Ga", "As", "Ga", "Ga", "Sb", "Ga", "Sb", "Ga", "Sb", "As", "Ga", "As", "Ga", "As", "Ga", "Ga", "Sb", "Ga", "Sb", "Ga", "Sb", "As", "As", "As", "Ga", "Ga", "Ga", "Ga", "Ga", "Sb", "Sb", "Ga", "Ga", "Ga", "As", "As", "As", "V", "V", "V", "V", "Ta", "Ta", "Ta", "Ta", "V", "V", "V", "V", "Ta", "Ta", "Ta", "Ta", "V", "V", "V", "V", "V", "V", "V", "V", "Ta", "Ta", "V", "V", "Ta", "Ta", "V", "V", "V", "V", "V", "V", "Ta", "Ta", "V", "V", "Ta", "Ta", "V", "V"], "cartesian_positions_angstrom": [[1.613, 4.409, -17.21], [-6.732, 5.883, -17.178], [-2.585, 2.938, -17.025], [-2.577, 7.39, -16.975], [-4.139, 9.591, -15.955], [0.064, 6.603, -15.936], [-6.744, 8.116, -15.916], [3.131, 6.678, -15.951], [-2.47, 5.186, -15.836], [-0.431, 3.668, -15.882], [-1.013, 9.646, -15.8], [-4.696, 6.599, -15.767], [-7.11, 5.879, -14.762], [1.74, 4.56, -14.744], [-2.422, 2.863, -14.39], [-2.631, 7.484, -14.372], [-0.384, 8.01, -13.811], [-3.841, 5.153, -13.764], [-5.22, 8.212, -13.801], [-0.891, 4.93, -13.642], [0.197, 2.234, -13.655], [-3.219, 9.741, -13.112], [2.177, 7.336, -11.842], [-4.044, 11.495, -11.54], [-0.022, 5.745, -11.438], [-2.162, 7.434, -11.471], [-6.283, 7.52, -11.432], [-4.23, 5.832, -11.305], [-2.032, 2.932, -9.577], [-4.156, 4.329, -9.375], [-0.011, 4.43, -9.362], [-4.167, 10.448, -9.287], [-2.146, 9.02, -9.364], [-6.23, 9.083, -9.323], [-4.163, 5.773, -7.312], [-0.001, 5.81, -7.291], [-4.185, 11.778, -7.226], [2.073, 7.409, -7.356], [-2.096, 7.376, -7.326], [-6.237, 7.388, -7.322], [-4.176, 4.429, -5.22], [-2.088, 8.96, -5.22], [-4.176, 10.334, -5.22], [2.088, 3.055, -5.22], [0.0, 4.429, -5.22], [-2.088, 3.055, -5.22], [-4.176, 5.803, -3.132], [-2.088, 7.381, -3.132], [-4.176, 11.708, -3.132], [-6.264, 7.381, -3.132], [0.0, 5.803, -3.132], [2.088, 7.381, -3.132], [-4.176, 4.429, -1.044], [-2.088, 8.96, -1.044], [-4.176, 10.334, -1.044], [2.088, 3.055, -1.044], [0.0, 4.429, -1.044], [-2.088, 3.055, -1.044], [-4.176, 5.803, 1.044], [-2.088, 7.381, 1.044], [-4.176, 11.708, 1.044], [-6.264, 7.381, 1.044], [0.0, 5.803, 1.044], [2.088, 7.381, 1.044], [-4.176, 4.429, 3.132], [-2.088, 8.96, 3.132], [-4.176, 10.334, 3.132], [2.088, 3.055, 3.132], [0.0, 4.429, 3.132], [-2.088, 3.055, 3.132], [-4.176, 5.803, 5.22], [-2.088, 7.381, 5.22], [-4.176, 11.708, 5.22], [-6.264, 7.381, 5.22], [0.0, 5.803, 5.22], [2.088, 7.381, 5.22], [-4.185, 10.223, 7.136], [-0.084, 4.403, 7.283], [-4.12, 4.459, 7.329], [2.023, 3.071, 7.308], [-2.142, 3.01, 7.281], [-2.026, 8.912, 7.466], [-4.313, 11.751, 8.975], [-0.642, 5.539, 9.398], [1.833, 7.217, 9.445], [-6.427, 7.366, 9.504], [-3.18, 4.525, 9.709], [-1.772, 9.602, 9.83], [-0.509, 7.634, 10.907], [-4.566, 10.327, 10.965], [-0.019, 3.606, 10.95], [-4.126, 6.605, 10.972], [-0.27, 1.144, 11.71], [-6.508, 5.582, 11.818], [-2.324, 2.669, 11.856], [-4.463, 4.151, 11.93], [-1.816, 5.529, 12.1], [1.338, 5.612, 12.146], [-6.042, 8.514, 12.155], [-2.87, 8.552, 12.238], [-0.214, 7.809, 13.335], [-4.41, 10.827, 13.342], [-0.272, 3.336, 13.347], [-4.464, 6.304, 13.369], [2.37, 7.081, 14.457], [-7.054, 7.05, 14.475], [-2.87, 4.106, 14.482], [-1.81, 10.038, 14.502], [-0.25, 5.585, 14.517], [1.834, 4.116, 14.522], [-2.335, 7.054, 14.553], [-4.428, 8.539, 14.556], [-4.435, 6.317, 15.802], [-0.261, 3.371, 15.772], [-4.424, 10.764, 15.779], [-0.249, 7.812, 15.776], [-2.855, 8.544, 17.022], [1.313, 5.603, 16.974], [-0.254, 1.158, 16.962], [-4.432, 4.114, 17.009], [-1.825, 5.597, 16.999], [-5.991, 8.528, 16.989], [-6.507, 5.586, 17.002], [-2.35, 2.642, 16.972], [-4.424, 10.748, 18.186], [-0.261, 7.818, 18.25], [-0.254, 3.377, 18.173], [-4.43, 6.324, 18.274], [-7.041, 7.052, 19.478], [-2.866, 4.108, 19.481], [-0.256, 5.606, 19.453], [-4.429, 8.53, 19.508], [-1.808, 10.026, 19.525], [2.359, 7.065, 19.43], [1.839, 4.112, 19.425], [-2.346, 7.089, 19.549]]}, "structure_relaxed_in_r2scan": {"lattice_angstrom": [[4.176, 5.905, 0.0], [-8.351, 5.905, 0.0], [-1.832, -1.077, 37.759]], "species": ["V", "V", "V", "V", "Ta", "Ta", "V", "Ta", "V", "V", "Ta", "V", "As", "As", "V", "V", "As", "As", "Ga", "Ga", "Ta", "Ga", "Sb", "Ga", "Ga", "Sb", "Sb", "Ga", "Ga", "As", "As", "As", "Ga", "Ga", "Ga", "Ga", "Ga", "Sb", "Sb", "Sb", "As", "Ga", "As", "Ga", "As", "Ga", "Ga", "Sb", "Ga", "Sb", "Ga", "Sb", "As", "Ga", "As", "Ga", "As", "Ga", "Ga", "Sb", "Ga", "Sb", "Ga", "Sb", "As", "Ga", "As", "Ga", "As", "Ga", "Ga", "Sb", "Ga", "Sb", "Ga", "Sb", "As", "As", "As", "Ga", "Ga", "Ga", "Ga", "Ga", "Sb", "Sb", "Ga", "Ga", "Ga", "As", "As", "As", "V", "V", "V", "V", "Ta", "Ta", "Ta", "Ta", "V", "V", "V", "V", "Ta", "Ta", "Ta", "Ta", "V", "V", "V", "V", "V", "V", "V", "V", "Ta", "Ta", "V", "V", "Ta", "Ta", "V", "V", "V", "V", "V", "V", "Ta", "Ta", "V", "V", "Ta", "Ta", "V", "V"], "cartesian_positions_angstrom": [[1.588, 4.473, -17.172], [-6.747, 5.914, -17.135], [-2.619, 2.994, -17.009], [-2.6, 7.424, -16.967], [-4.162, 9.618, -15.915], [0.011, 6.653, -15.93], [-6.739, 8.166, -15.879], [3.071, 6.746, -15.945], [-2.518, 5.222, -15.832], [-0.47, 3.715, -15.856], [-0.997, 9.639, -15.832], [-4.708, 6.628, -15.757], [-7.237, 5.968, -14.723], [1.7, 4.589, -14.694], [-2.454, 2.874, -14.436], [-2.67, 7.539, -14.392], [-0.403, 8.039, -13.775], [-3.897, 5.177, -13.767], [-5.223, 8.188, -13.75], [-0.918, 4.966, -13.68], [0.218, 2.318, -13.621], [-3.181, 9.776, -13.157], [2.204, 7.302, -11.886], [-3.99, 11.493, -11.532], [-0.016, 5.712, -11.462], [-2.14, 7.415, -11.473], [-6.24, 7.507, -11.399], [-4.199, 5.791, -11.304], [-2.009, 2.903, -9.612], [-4.141, 4.3, -9.362], [0.001, 4.419, -9.355], [-4.157, 10.447, -9.266], [-2.142, 9.012, -9.37], [-6.216, 9.083, -9.309], [-4.151, 5.761, -7.32], [0.006, 5.802, -7.296], [-4.173, 11.78, -7.216], [2.082, 7.408, -7.361], [-2.087, 7.37, -7.324], [-6.222, 7.385, -7.31], [-4.176, 4.429, -5.22], [-2.088, 8.96, -5.22], [-4.176, 10.334, -5.22], [2.088, 3.055, -5.22], [0.0, 4.429, -5.22], [-2.088, 3.055, -5.22], [-4.176, 5.803, -3.132], [-2.088, 7.381, -3.132], [-4.176, 11.708, -3.132], [-6.264, 7.381, -3.132], [0.0, 5.803, -3.132], [2.088, 7.381, -3.132], [-4.176, 4.429, -1.044], [-2.088, 8.96, -1.044], [-4.176, 10.334, -1.044], [2.088, 3.055, -1.044], [0.0, 4.429, -1.044], [-2.088, 3.055, -1.044], [-4.176, 5.803, 1.044], [-2.088, 7.381, 1.044], [-4.176, 11.708, 1.044], [-6.264, 7.381, 1.044], [0.0, 5.803, 1.044], [2.088, 7.381, 1.044], [-4.176, 4.429, 3.132], [-2.088, 8.96, 3.132], [-4.176, 10.334, 3.132], [2.088, 3.055, 3.132], [0.0, 4.429, 3.132], [-2.088, 3.055, 3.132], [-4.176, 5.803, 5.22], [-2.088, 7.381, 5.22], [-4.176, 11.708, 5.22], [-6.264, 7.381, 5.22], [0.0, 5.803, 5.22], [2.088, 7.381, 5.22], [-4.198, 10.175, 7.092], [-0.088, 4.4, 7.272], [-4.113, 4.447, 7.305], [1.996, 3.053, 7.325], [-2.142, 2.998, 7.284], [-2.025, 8.896, 7.497], [-4.292, 11.704, 8.927], [-0.668, 5.561, 9.384], [1.885, 7.215, 9.442], [-6.464, 7.356, 9.491], [-3.217, 4.532, 9.723], [-1.772, 9.655, 9.842], [-0.51, 7.637, 10.879], [-4.573, 10.356, 10.953], [-0.022, 3.639, 10.926], [-4.094, 6.639, 10.943], [-0.277, 1.17, 11.755], [-6.511, 5.57, 11.812], [-2.347, 2.682, 11.864], [-4.464, 4.151, 11.933], [-1.804, 5.557, 12.102], [1.314, 5.617, 12.135], [-6.025, 8.544, 12.141], [-2.864, 8.568, 12.22], [-0.21, 7.817, 13.302], [-4.418, 10.845, 13.322], [-0.273, 3.366, 13.312], [-4.46, 6.319, 13.332], [2.362, 7.088, 14.45], [-7.052, 7.076, 14.456], [-2.866, 4.121, 14.463], [-1.826, 10.046, 14.478], [-0.252, 5.595, 14.497], [1.834, 4.139, 14.5], [-2.342, 7.067, 14.53], [-4.43, 8.562, 14.535], [-4.444, 6.327, 15.773], [-0.263, 3.373, 15.746], [-4.414, 10.792, 15.757], [-0.254, 7.837, 15.751], [-2.865, 8.551, 17.007], [1.305, 5.614, 16.965], [-0.253, 1.177, 16.966], [-4.439, 4.126, 16.989], [-1.831, 5.611, 16.988], [-5.992, 8.544, 16.977], [-6.509, 5.603, 16.986], [-2.357, 2.65, 16.959], [-4.429, 10.784, 18.195], [-0.25, 7.834, 18.226], [-0.257, 3.374, 18.164], [-4.447, 6.324, 18.251], [-7.045, 7.068, 19.474], [-2.867, 4.125, 19.47], [-0.265, 5.607, 19.436], [-4.43, 8.54, 19.494], [-1.82, 10.038, 19.505], [2.346, 7.073, 19.441], [1.838, 4.124, 19.408], [-2.348, 7.088, 19.503]]}}], "notes_on_the_results": {"notes": ["the chemical potentials given are in the middle of the range that the two crystals allow; the search could add or remove atoms at those, as if from a reservoir, and the interface energy includes what that gained; had the two crystals been their only source, with pure elements left over, the same cells would give about 0.6 J/m², or less if those elements reacted in turn", "at electron barriers under 0.19 eV the Fermi level is inside r²SCAN's own conduction band, whose electrons may hold the barrier up"]}, "run_times": ["structure search with the learned potential PET-MAD, 3 runs (136 to 200 atoms): 1,005 to 1,673 s each on 16 vCPUs (AMD EPYC).", "r²SCAN relaxation in our DFT code (136 atoms): 178 s on 16 vCPUs (AMD EPYC).", "r²SCAN single point in our DFT code (136 atoms): 697 s on 60 vCPUs (AMD EPYC)."]}